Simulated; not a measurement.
{"formula": "La2TaIr3", "space_group": "R-3m", "property": "electric field gradients and quadrupole couplings", "method": {"name": "r²SCAN", "program": "dft", "known_error": "These runs use's own PAW data, which differ from the ground state's."}, "notes": ["The gradients are for atoms at rest. Vzz is the tensor's principal value of largest size. A coupling is the size of eQVzz/h, for the isotope's tabulated quadrupole moment Q (Stone, IAEA, INDC(NDS)-0833, 2021).", "Spin–orbit coupling is left out, which can move the gradients at and beside Ta and Ir. In our tests it moved some heavy elements' by next to nothing, and Bi's in Bi₂Se₃ by over half."], "caution": "Some of these results are doubtful; see the notes after them.", "structure": {"cell": {"a": 5.835, "c": 12.295}, "sites": [["La", "6c", 0, 0, 0.3744], ["Ta", "3a", 0, 0, 0], ["Ir", "9d", 0.5, 0, 0.5]], "relaxed_in": "r²SCAN", "starting_structure": "a guess, made by putting other elements into another crystal's structure, and relaxing or resizing it with learned potentials"}, "values": {"sites": {"La": {"Vzz_1e21_V_per_m2": 9.38, "asymmetry": 0.0, "isotope": "139La", "quadrupole_coupling_size_MHz": 46.7, "highest_NQR_line_MHz": 10.0}, "Ta": {"Vzz_1e21_V_per_m2": -29.1, "asymmetry": 0.0, "isotope": "181Ta", "quadrupole_coupling_size_MHz": 2232, "highest_NQR_line_MHz": 478}, "Ir": {"Vzz_1e21_V_per_m2": 18.6, "asymmetry": 0.33, "Vzz_axis": "along c", "isotope": "191Ir", "quadrupole_coupling_size_MHz": 367, "highest_NQR_line_MHz": 187}}}, "ground_state": {"method": "r²SCAN", "program": "dft", "energy_above_hull_meV_per_atom": 0, "magnetic_order": "none"}, "notes_on_the_results": {"notes": ["By Löwdin's projections in the DFT code, Ir's d orbitals hold 7.97 electrons, and dxy + dx²−y² − (dxz + dyz)/2 − dz² is −0.05, with z along the axis of Vzz. These counts move charge from anions to cations, so they compare only between sites with like neighbours, and to about 0.03 electron. A positive imbalance makes Vzz more positive, but uneven p orbitals, which aren't counted, often outweigh it.", "The gradient at Ir is less sure than the known error says.", "At La and Ta, a coarser mesh of k-points may change the gradient by up to a quarter, or by 0.04 × 10²¹ V/m² where it is small."]}, "run_times": {"this_property": ["r²SCAN single point with electric field gradients (6 atoms, 3,872 k-points): 92 s on 4 vCPUs (Intel Xeon).", "r²SCAN single point with electric field gradients on a coarser k-mesh as a check (6 atoms, 12×12×12 k-mesh): 55 s on 4 vCPUs (Intel Xeon).", "r²SCAN single point (6 atoms, 784 k-points): 18 s on 4 vCPUs (AMD EPYC).", "Together these used 11 vCPU-minutes."]}}